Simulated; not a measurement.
{"material": "amorphous Cu₆₈Ti₂₄N₈", "family": "amorphous metals", "design": {"base": "Cu", "second": "N", "second_percent": 8, "third": "Ti", "third_percent": 24, "fourth": null, "fourth_percent": 0}, "nominal_atomic_percent": {"Cu": 68.0, "N": 8.0, "Ti": 24.0}, "method": "One cell of this glass, which learned potentials quenched from the melt and DFT then relaxed. One cell's values scatter about the glass's. Where there is nitrogen, springs keep its atoms from pairing while a cell is hot, so a real melt might lose that nitrogen as gas. So fast a quench leaves more disorder than a real glass has, and the composition may really crystallise or unmix. VASP then calculated the cells in r²SCAN at one k-point, without spin. A cell counts as relaxed if no force is over 0.15 eV/Å. For the moduli, our DFT code relaxed the atoms of this cell further, to a tolerance of 0.01 eV/Å, in r²SCAN at one k-point, at VASP's volume and with spin treated as in VASP. No atom moved by more than 0.04 Å. Our DFT code then relaxed the atoms again under each of six strains, at ±1%. A cell gives no moduli if an atom then moves by over 0.15 Å. One k-point is coarse for a metal, so a finer mesh could move the moduli either way. The moduli are Voigt's averages, an upper bound. Neighbours are counted within the mean of their solid-angle shells (but within 0.4 Å of the sum of their covalent radii for a pair with N), and their means are over the atoms. The mean bond length averages each kind of bond's median. The formation energy is from the elements' crystals and molecules, whose runs had their own cutoff and k-meshes, with no correction.", "check_against_measurements": {"summary": "Against measurements on amorphous metals, this method's mean error, and its root-mean-square error in a change, were: density 3% high and 9% (31 cases); Young's modulus 9% low and 17% (58 cases, and 2 with no value). Over amorphous materials of all sorts, they were 1% high and 2% for 50 bond lengths, and 1% high and 13% for 53 coordination numbers. No formation energy or thermal conductivity was compared. Magnetisations were compared almost only for alloys rich in Fe, Co and Ni. The spins start parallel, so a dilute alloy can keep a moment here and really be no ferromagnet, as Co₄₅Y₅₅ did, with 0.12 T. Moduli for which DFT relaxed the atoms under strain, as here, weren't compared with measurements. In those that were, a learned potential proposed how the atoms shift, which relaxes them less fully, and so gives stiffer values. So this record's method is probably further below measured moduli, on average, than that comparison shows.", "properties": {"density": {"bar": "missed, with an error in a change of 9%, against a bar of 5.5% and 80% for predicting no change", "least_change_taken_as_resolved": "10%"}, "Young's modulus": {"bar": "unchecked", "least_change_taken_as_resolved": "22%"}}}, "caution": "Some of these results are doubtful; see the notes after them.", "atoms_in_the_cell": {"Cu": 68, "N": 8, "Ti": 24}, "density_g_per_cm3": 7.349, "youngs_modulus_gpa": 92.841, "mean_coordination": 11.54, "mean_bond_length_angstrom": 2.594, "formation_energy_ev_per_atom": -0.19, "bulk_modulus_gpa": 139.56, "shear_modulus_gpa": 33.417, "failures": [], "structure_from_the_learned_potential": {"cubic_cell_side_angstrom": 10.843, "positions_angstrom": {"Cu": [[8.244, 10.679, 8.06], [10.232, 1.005, 4.174], [3.467, 8.376, 6.706], [9.966, 6.635, 9.454], [4.337, 9.223, 10.42], [5.818, 0.117, 8.085], [2.681, 8.446, 8.979], [9.503, 8.547, 3.505], [5.164, 9.954, 6.017], [9.584, 5.023, 4.658], [1.143, 1.729, 7.842], [3.256, 6.214, 5.683], [9.232, 2.394, 8.546], [3.126, 2.322, 0.452], [3.755, 4.564, 1.547], [3.388, 10.691, 7.948], [9.836, 1.032, 10.494], [6.093, 10.552, 0.881], [10.681, 7.769, 5.573], [2.34, 4.45, 10.394], [10.309, 2.074, 1.789], [10.587, 4.652, 10.673], [4.577, 0.871, 9.943], [5.986, 7.357, 0.291], [4.391, 8.398, 4.3], [7.067, 5.319, 4.707], [0.953, 4.442, 8.244], [10.138, 4.662, 2.196], [6.912, 8.963, 4.608], [0.392, 8.759, 9.74], [10.276, 7.552, 1.045], [5.586, 7.053, 5.942], [4.913, 8.723, 1.965], [1.495, 5.913, 1.35], [8.593, 4.711, 8.965], [6.66, 9.392, 9.676], [2.958, 10.33, 4.955], [8.3, 10.606, 3.472], [0.59, 3.209, 3.963], [8.997, 9.438, 10.346], [9.823, 1.099, 6.531], [10.646, 3.337, 6.296], [3.552, 6.853, 2.525], [6.162, 7.099, 3.289], [1.419, 1.31, 5.52], [6.998, 8.739, 7.159], [2.044, 7.9, 4.497], [8.229, 0.68, 1.34], [8.515, 6.387, 2.872], [7.365, 0.908, 10.004], [0.907, 5.575, 5.595], [5.179, 7.65, 8.539], [10.52, 10.743, 8.566], [1.135, 7.144, 7.52], [4.653, 5.193, 3.931], [8.381, 6.028, 0.434], [9.841, 5.764, 7.071], [1.437, 3.436, 1.692], [8.35, 7.233, 5.429], [3.737, 6.645, 10.751], [0.826, 2.543, 10.148], [7.305, 6.058, 7.32], [2.122, 5.117, 3.543], [0.245, 6.755, 3.286], [1.412, 6.57, 9.899], [9.136, 9.746, 5.703], [7.671, 7.32, 9.358], [0.55, 9.807, 4.414]], "N": [[3.537, 0.605, 3.34], [4.749, 4.234, 8.504], [4.195, 3.331, 5.005], [1.666, 10.387, 1.32], [7.177, 1.254, 4.006], [7.094, 3.293, 2.293], [6.34, 2.637, 6.46], [6.437, 3.712, 10.662]], "Ti": [[2.471, 3.668, 5.959], [1.248, 9.734, 6.926], [5.174, 4.346, 6.559], [4.435, 1.622, 6.24], [8.286, 3.3, 0.418], [8.076, 3.722, 6.468], [7.673, 8.625, 1.713], [10.466, 10.17, 1.575], [2.044, 8.455, 1.014], [5.718, 2.363, 1.083], [3.354, 2.809, 8.596], [5.962, 5.257, 9.646], [3.578, 2.577, 3.259], [6.35, 5.031, 1.826], [7.252, 0.91, 5.911], [1.777, 0.126, 10.141], [6.262, 2.739, 8.63], [3.648, 0.015, 1.431], [3.307, 5.734, 8.232], [9.465, 8.348, 7.744], [8.573, 2.742, 3.471], [5.503, 0.227, 3.565], [6.077, 2.944, 4.226], [1.558, 0.799, 2.907]]}}, "structure_relaxed_by_dft": {"cubic_cell_side_angstrom": 10.804, "positions_angstrom": {"Cu": [[8.217, 10.638, 8.047], [10.183, 1.025, 4.205], [3.493, 8.355, 6.689], [9.97, 6.565, 9.377], [4.354, 9.143, 10.424], [5.758, 0.116, 8.061], [2.718, 8.436, 8.937], [9.399, 8.544, 3.515], [5.135, 9.936, 5.979], [9.512, 4.983, 4.635], [1.11, 1.768, 7.85], [3.211, 6.197, 5.709], [9.207, 2.33, 8.56], [3.023, 2.238, 0.47], [3.732, 4.525, 1.566], [3.276, 10.749, 7.863], [9.805, 0.958, 10.463], [6.041, 10.566, 0.875], [10.656, 7.726, 5.523], [2.325, 4.421, 10.388], [10.276, 2.082, 1.773], [10.545, 4.676, 10.694], [4.52, 0.856, 9.921], [5.978, 7.299, 0.294], [4.397, 8.323, 4.31], [7.043, 5.3, 4.678], [0.98, 4.433, 8.241], [10.08, 4.652, 2.22], [6.873, 8.92, 4.536], [0.408, 8.709, 9.597], [10.248, 7.515, 0.957], [5.568, 6.98, 5.969], [4.976, 8.723, 2.006], [1.496, 5.92, 1.341], [8.635, 4.648, 8.915], [6.669, 9.392, 9.673], [2.922, 10.232, 4.928], [8.258, 10.606, 3.494], [0.583, 3.201, 3.985], [9.033, 9.397, 10.296], [9.721, 1.162, 6.513], [10.623, 3.341, 6.33], [3.541, 6.875, 2.49], [6.133, 7.02, 3.216], [1.427, 1.277, 5.557], [6.98, 8.758, 7.089], [2.042, 7.848, 4.41], [8.209, 0.671, 1.355], [8.474, 6.388, 2.837], [7.338, 0.928, 9.981], [0.878, 5.545, 5.476], [5.237, 7.632, 8.504], [10.509, 10.706, 8.477], [1.179, 7.033, 7.453], [4.625, 5.2, 3.931], [8.377, 5.967, 0.426], [9.846, 5.719, 7.011], [1.42, 3.45, 1.721], [8.334, 7.208, 5.359], [3.767, 6.549, 10.731], [0.752, 2.56, 10.149], [7.374, 6.128, 7.299], [2.123, 5.122, 3.513], [0.201, 6.799, 3.211], [1.444, 6.536, 9.846], [9.117, 9.74, 5.717], [7.713, 7.353, 9.383], [0.511, 9.771, 4.425]], "N": [[3.472, 0.585, 3.372], [4.755, 4.206, 8.504], [4.19, 3.368, 4.992], [1.619, 10.3, 1.382], [7.118, 1.272, 3.99], [7.059, 3.271, 2.265], [6.312, 2.63, 6.462], [6.382, 3.75, 10.659]], "Ti": [[2.475, 3.678, 5.942], [1.223, 9.575, 6.882], [5.169, 4.351, 6.542], [4.418, 1.628, 6.185], [8.233, 3.245, 0.402], [8.029, 3.69, 6.47], [7.661, 8.64, 1.641], [10.427, 10.102, 1.636], [2.049, 8.416, 0.883], [5.606, 2.367, 1.075], [3.328, 2.827, 8.59], [6.106, 5.27, 9.479], [3.528, 2.576, 3.268], [6.293, 4.972, 1.679], [7.203, 0.9, 5.902], [1.728, 0.133, 10.144], [6.242, 2.726, 8.639], [3.6, 10.744, 1.489], [3.39, 5.733, 8.271], [9.422, 8.258, 7.685], [8.549, 2.726, 3.472], [5.457, 0.253, 3.589], [6.05, 2.979, 4.152], [1.519, 0.811, 2.916]]}}, "notes_on_the_results": {"known_limit": "A later test found that the cells of amorphous Cu₆₈Ti₂₄N₈ have partly unmixed. On average, Cu is 82% of the atoms in a cell's richer half and 54% in the other, where a random mix would give about 76% and 60%. The means over the cells may therefore depend on their size, and needn't be a uniform film's."}, "run_times": ["tight r²SCAN relaxation in our DFT code, 6 runs (100 atoms): 26 to 36 s each on 16 vCPUs (AMD EPYC, Intel Xeon).", "r²SCAN relaxations in our DFT code at a strain of each sign, 21 runs (100 atoms): 56 to 252 s each on 16 vCPUs (AMD EPYC, Intel Xeon)."]}